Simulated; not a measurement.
{"formula": "C12H14Cl2N2Pd", "space_group": "P-1", "property": "spin–orbit splittings at the band edges", "method": {"name": "r²SCAN with spin–orbit coupling", "program": "dft", "known_error": "In our tests on 11 semiconductors with no atom heavier than tellurium, r²SCAN's split-off energies were typically 5% under the measured ones (in Carrier and Wei, arXiv:cond-mat/0403409), while its gaps are usually too narrow, and its spin splittings have had only one test against measurement (Sakano et al., arXiv:1205.3005)."}, "notes": ["The bands, and so the gap, were made self-consistent with spin–orbit coupling, with no atom moved.", "The crystal has an inversion, which with time reversal keeps every level twofold, so no band's spins are split.", "Coordinates of k are in the reciprocal axes of the conventional cell.", "The remaining notes are on the crystal's structure and ground state.", "In a crystal of molecules, the gap in r²SCAN+rVV10 was typically 35 to 45% narrower than by G₀W₀ in our tests."], "values": {"r²SCAN_gap_without_the_coupling_eV": 2.76, "r²SCAN_gap_with_the_coupling_eV": 2.72, "valence_top_at": "zone-boundary point k = (0, 0.5, 0.5)", "conduction_bottom_at": "zone-boundary point k = (0.5, 0, 0)", "valence_spin_splitting_meV": 0, "valence_spin_splitting_coefficient_α_eV_Å": 0, "conduction_spin_splitting_meV": 0, "conduction_spin_splitting_coefficient_α_eV_Å": 0}, "structure": {"cell": {"a": 5.662, "b": 7.127, "c": 8.368, "alpha": 69.81, "beta": 80.12, "gamma": 85.42}, "sites": [["N", "2i", 0.2612, 0.8763, 0.8692], ["H", "2i", 0.071, 0.9434, 0.6669], ["H", "2i", 0.1876, 0.6648, 0.4837], ["H", "2i", 0.2129, 0.3703, 0.0889], ["H", "2i", 0.2689, 0.3899, 0.3722], ["H", "2i", 0.2968, 0.9062, 0.3709], ["H", "2i", 0.4714, 0.7968, 0.0634], ["H", "2i", 0.4952, 0.6976, 0.3943], ["Pd", "1a", 0, 0, 0], ["C", "2i", 0.2315, 0.8694, 0.716], ["C", "2i", 0.3415, 0.7594, 0.4594], ["C", "2i", 0.3686, 0.3024, 0.1482], ["C", "2i", 0.3937, 0.7726, 0.6241], ["C", "2i", 0.4013, 0.3131, 0.3054], ["C", "2i", 0.4574, 0.7914, 0.9376], ["Cl", "2i", 0.0722, 0.3122, 0.7935]], "relaxed_in": "r²SCAN+rVV10", "starting_structure": "a measured one from the Crystallography Open Database"}, "ground_state": {"method": "r²SCAN+rVV10", "program": "dft", "energy_above_hull_meV_per_atom": 187, "magnetic_order": "none"}, "notes_on_the_results": {"notes": ["Without the coupling, neither edge is a threefold level that lies clear of the other bands, so no split-off energy is given."]}, "run_times": {"this_property": ["r²SCAN single point, 2 runs (31 atoms): 5 s (36 k-points) and 10 s (144 k-points) on 16 vCPUs (AMD EPYC).", "r²SCAN single point with band energies, 2 runs (31 atoms, 36 k-points): 8 s (bands at 140 k-points) and 8 s (bands at 30 k-points) on 16 vCPUs (AMD EPYC).", "r²SCAN+SOC single point with band energies (31 atoms, 36 k-points, with a search for the band edges over many further k-points): 16 s on 16 vCPUs (AMD EPYC).", "Together these used 13 vCPU-minutes."]}}